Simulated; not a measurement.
{"formula": "CaMg2", "space_group": "P6_3/mmc", "property": "relaxed structure and ground state", "method": {"name": "PBE", "program": "VASP 6.6.1", "in_general": "The crystal is relaxed with density functional theory in VASP, a plane-wave PAW code, using PBE, a GGA functional, with spin. DFT starts from a learned potential's guess (PET-MAD or PET-OMat) where that lies near the starting structure, and from the starting structure too where the guess goes far. A few collinear magnetic orders are tried wherever a moment survives, and the relaxation keeps the starting symmetry unless such an order lowers it. All this is at 0 K, for perfectly ordered crystals, without zero-point energy, spin–orbit coupling, a Hubbard U or long-range dispersion forces. VASP gives the energies, forces and stresses, and our own optimiser moves the atoms and the cell, with the stress corrected for the finite cutoff."}, "values": {"volume_Å3_per_atom": 28.27, "density_g_per_cm3": 1.74, "formation_energy_eV_per_atom": -0.126, "band_gap_eV": 0.0, "magnetic_order": "none"}, "structure": {"cell": {"a": 6.248, "c": 10.035}, "sites": [["Ca", "4f", "1/3", "2/3", 0.0619], ["Mg", "2a", 0, 0, 0], ["Mg", "6h", 0.8312, 0.6624, 0.25]], "relaxed_in": "PBE", "starting_structure": "a measured one from the Crystallography Open Database", "before_relaxation": {"space_group": "P6_3/mmc", "cell": {"a": 6.261, "c": 10.157}, "sites": [["Ca", "4f", "1/3", "2/3", 0.0619], ["Mg", "2a", 0, 0, 0], ["Mg", "6h", 0.8313, 0.6626, 0.25]]}}, "measured": ["Measured at an unlisted temperature: a = 6.261 Å and c = 10.157 Å (Amerioun et al., Inorganic Chemistry, 2003; COD 4313238). The relaxed volume is 1.6% smaller. In the measured cell, the relaxed fractional coordinates put every atom within 0.01 Å of its measured place."], "notes_on_the_results": {"notes": ["Relaxed CaMg₂: space group P6_3/mmc, 12 atoms in the primitive cell, 28.27 Å³ per atom, 1.74 g/cm³", "Neighbours: Ca has 12 Mg (3 at 3.60, 6 at 3.65 and 3 at 3.66 Å) and 4 Ca (1 at 3.78 and 3 at 3.82 Å). Mg1 has 6 Mg at 3.10 Å and 6 Ca at 3.66 Å [icosahedron]. Mg2 has 6 Mg (2 at 3.08, 2 at 3.10 and 2 at 3.16 Å) and 6 Ca (2 at 3.60 and 4 at 3.65 Å) [icosahedron].", "Formation energy: −0.126 eV per atom, from fcc Ca (space group Fm-3m) and hcp Mg (space group P6_3/mmc).", "Magnetism: no moments survive from a start with parallel spins.", "Band gap (PBE): none, so it is a metal. The density of states at the Fermi level, averaged over about 0.1 eV, is 0.59 per eV per atom."]}, "run_times": {"this_calculation": ["VASP, PBE single point, 2 runs (12 atoms): 33 s (18 k-points, spin-polarised, light settings) and 1.8 min (196 k-points) on 16 vCPUs (Intel Xeon).", "The learned potential PET-OMat, finite-difference Hessian to precondition DFT's relaxation, 2 runs (12 atoms): 7 to 14 s each on 4 vCPUs.", "VASP, PBE relaxation, 2 runs (12 atoms, 4 steps): 3.4 min (75 k-points) and 6.3 min (196 k-points) on 16 vCPUs (AMD EPYC).", "VASP, PBE single point with band energies (12 atoms, 196 k-points, bands at 60 k-points): 4.6 min on 16 vCPUs (AMD EPYC).", "Together these used 4.5 vCPU-hours."]}}